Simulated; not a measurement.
{"formula": "Fr2MnI6", "space_group": "Fm-3m", "property": "plasma frequency and Fermi velocity", "method": {"name": "r²SCAN+U+rVV10 (U = 1.7 eV on Mn)", "program": "The DFT code and BoltzTraP2 26.3.1", "known_error": "In our tests on 28 metals, its plasma frequencies missed the measured ones by 13% in the median and were mostly too high, most of all in the magnets Fe and FeSn, at 1.7 and 2.6 times the measured."}, "notes": ["BoltzTraP2 interpolated the bands from 969 irreducible k-points. The sums over the Fermi surface are at 300 K, without spin–orbit coupling. The plasma frequency is Drude's, unscreened. All electrons are taken to have one mean free path λ, which isn't calculated. Correlations that make electrons heavier are left out.", "These figures depend on the U, and this method can leave a real Mott insulator metallic.", "These are the figures of the magnetic order that is given, and can change much with that order.", "The remaining notes are on the crystal's structure and ground state.", "Nearly all the compounds of Fr from which the hull is built are copies of like elements' compounds, so a missing competing phase is likelier than usual.", "r²SCAN+U+rVV10 can choose the wrong magnetic order, or give one to a crystal that really has none."], "caution": "The crystal's structure or ground state is in some doubt; see the notes after the results.", "values": {"plasma_frequency_eV": 1.42, "rms_fermi_velocity_1e5_m_per_s": 2.42, "resistivity_times_mean_free_path_1e-16_ohm_m2": 64.9, "spin_polarisation_of_current_percent": 92}, "structure": {"cell": {"a": 11.406}, "sites": [["Fr", "8c", 0.25, 0.25, 0.25], ["Mn", "4a", 0, 0, 0], ["I", "24e", 0.2439, 0, 0]], "relaxed_in": "r²SCAN+U+rVV10 (U = 1.7 eV on Mn)", "starting_structure": "a guess, made by putting other elements into another crystal's structure, with its cell estimated from like compounds, by learned potentials and a fit to DFT's volumes"}, "ground_state": {"method": "r²SCAN+U+rVV10", "program": "dft", "energy_above_hull_meV_per_atom": 74, "magnetic_order": "ferromagnetic", "kind_of_order_is_decided_in_this_method": false}, "notes_on_the_results": {"notes": ["The mean plasma frequency is 1.40 eV for the majority spin and 0.28 eV for the minority spin, which add in squares. In these sums the two spins have 0.46 and 0.09 states per eV and atom, with root-mean-square velocities of 2.58 and 1.21 × 10⁵ m/s. With one relaxation time, the current's spin polarisation is 92%, in favour of the majority spin.", "The remaining notes are on the crystal's structure and ground state.", "The magnetic order is undecided, since the orders that were compared may have ended in different structures or states.", "The crystal comes out as a metal with its U, which suits insulators: a U favours moments, and an order of charges or orbitals that would open a gap can be missed."]}, "run_times": {"this_property": ["r²SCAN+U+rVV10 single point with band energies, 12 runs (9 atoms, 8×8×8 k-mesh, spin-polarised): from 23 s (bands at 16 k-points) to 3.4 min (bands at 320 k-points) on 16 vCPUs, summing to 19 min.", "BoltzTraP2, band interpolation and Boltzmann transport, 6 runs (9 atoms, 14 bands): from 3 s (29 irreducible k-points) to 34 s (969 irreducible k-points) on 4 vCPUs (Intel Xeon), summing to 60 s.", "Together these used 5.0 vCPU-hours."]}}